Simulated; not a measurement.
{"formula": "Cs2AmCl8", "space_group": "C2/m", "property": "relaxed structure and formation energy", "method": {"name": "r²SCAN+rVV10", "program": "dft", "known_error": "On compounds of Pa to Cm in our tests, with or without rVV10, it missed over 50 measured formation enthalpies by 0.07 to 0.08 eV per atom and 147 volumes by 2.2% on average."}, "notes": ["DFT took every step of the relaxation. No distortion of lower symmetry was looked for, except any that an order of spins or orbitals brings, so the crystal may be unstable against one.", "The values with spin–orbit coupling rest on a further run, with no atom moved and the spins started along c. All the others leave it out. With Pa to Cm we haven't tested the coupling's effect on the formation energy against measurement, and it can differ much between functionals and between programs.", "The hull is built from a list of measured and predicted phases of these elements, in the same method. Most of those were relaxed by a learned potential and then loosely by DFT, which in a few left the potential's cell as it was.", "In our tests the cohesive energies of Th to Cm missed by up to 1 eV per atom.", "The density takes Am's mass number as 243.", "A label such as Cl1 counts that element's sites, in the structure's order.", "The formation energy is relative to bcc Cs, double hcp Am (antiferromagnetic in r²SCAN+rVV10, unlike the real metal) and Cl₂ molecules.", "Our list of phases has no other structure of this formula, so none was compared.", "Nearly all the compounds of Am from which the hull is built are copies of like elements' compounds, so a missing competing phase is likelier than usual.", "A partly filled 5f shell has several states in r²SCAN, and a calculation can end in one that is up to 0.1 eV per atom above the lowest, with another gap and another ranking of the magnetic orders. In our tests against measurement, r²SCAN bound trivalent americium too weakly, by about 0.8 eV for each Am atom, and tetravalent by 0.4. So it can make americium divalent where it really isn't.", "The moments on americium are the spins alone, without the orbital moment, which opposes the spin and is usually as large or larger. The real moments on americium, and their order, may be quite different, or they may vanish.", "Americium has no stable isotope, so this crystal is radioactive.", "Its gap is called direct or indirect in the zone of the magnetic cell, which is twice as large as the crystal's primitive cell and folds its bands. r²SCAN puts the filled 5f levels of americium too high and the empty ones too low, so the real gap may be much wider than r²SCAN's, as it was by 1.5 to 2 eV in our tests of three dioxides.", "r²SCAN+rVV10 can choose the wrong magnetic order, or give one to a crystal that really has none."], "caution": "Some of these results are doubtful; see the notes after them.", "structure": {"cell": {"a": 12.962, "b": 7.12, "c": 8.825, "beta": 114.09}, "sites": [["Cs", "4i", 0.2677, 0, 0.7367], ["Am", "2a", 0, 0, 0], ["Cl", "4i", 0.1707, 0, 0.3018], ["Cl", "4i", 0.4137, 0, 0.4537], ["Cl", "8j", 0.091, 0.2535, 0.8898]], "relaxed_in": "r²SCAN+rVV10", "before_relaxation": {"source": "a guess, made by putting other elements into another crystal's structure, with its cell estimated from like compounds, by learned potentials and a fit to DFT's volumes", "space_group": "C2/m", "cell": {"a": 13.874, "b": 7.485, "c": 8.727, "beta": 119.34}, "sites": [["Cs", "4i", 0.2455, 0, 0.7469], ["Am", "2a", 0, 0, 0], ["Cl", "4i", 0.1807, 0, 0.3092], ["Cl", "4i", 0.4188, 0, 0.456], ["Cl", "8j", 0.0816, 0.2432, 0.8855]]}}, "values": {"formation_energy_eV_per_atom": -1.817, "energy_above_hull_meV_per_atom": 36, "cohesive_energy_eV_per_atom": 3.15, "band_gap_eV": 0.9, "gap_is_direct": false, "least_direct_gap_eV": 0.95, "density_g_per_cm3": 3.54, "volume_Å3_per_atom": 33.79, "magnetic_order": "antiferromagnetic", "kind_of_order_is_decided_in_this_method": false, "net_moment_μB_per_formula_unit": 0.0, "formation_energy_with_spin_orbit_eV_per_atom": -1.846, "band_gap_with_spin_orbit_eV": 0.84, "dimensions_of_bonding": 3, "is_polar": false, "nearest_neighbours_Å": {"Cl–Cl": 2.04, "Am–Cl": 2.56, "Cs–Cl": 3.52}, "neighbours": {"Cs": "12 Cl (8 at 3.52 to 3.70 and 4 at 4.22 Å) [1 more Cl at 5.05 Å]", "Am": "6 Cl (4 at 2.56 and 2 at 2.68 Å) [AmCl₆ octahedron, angles 87 to 93°]", "Cl1": "1 Am at 2.68 Å and 3 Cs (1 at 3.52 and 2 at 3.69 Å)", "Cl2": "1 Cl at 2.04 Å and 3 Cs (1 at 3.70 and 2 at 4.22 Å)", "Cl3": "1 Am at 2.56 Å and 3 Cs (1 at 3.52, 1 at 3.59 and 1 at 4.22 Å)"}, "lowest_mixture_of_other_formulas": [{"formula": "Cs2AmCl6", "space_group": "P6_3mc", "share_of_atoms": 0.818, "formation_energy_eV_per_atom": -2.219, "structure_is_by_analogy": true}, {"formula": "Cl2", "space_group": "Cmce", "share_of_atoms": 0.182, "formation_energy_eV_per_atom": -0.207, "structure_is_from": "the Materials Project"}], "energy_above_that_mixture_meV_per_atom": 36}, "notes_on_the_results": {"notes": ["The magnetic order is undecided, since the lowest states are too close to rank with confidence. The spins lie 7.1 Å or more apart and hardly couple, so they would be paramagnetic at all but the lowest temperatures.", "The gap depends on the order: in r²SCAN+rVV10 and on the same k-points, another state, with a net moment of 5.0 μB per formula unit, has a gap that is 0.08 eV narrower."]}, "run_times": {"relaxation_and_ground_state": ["r²SCAN+rVV10 single point (11 atoms, 3×3×3 k-mesh, spin-polarised): 2.3 min on 4 vCPUs (Intel Xeon).", "r²SCAN+rVV10 single point, 18 runs (spin-polarised): from 13 s (11 atoms, 60 k-points, light settings) to 1.9 min (22 atoms, 64 k-points) on 16 vCPUs, summing to 12 min.", "r²SCAN+rVV10 relaxation, 4 runs (spin-polarised): from 58 s (11 atoms, 48 k-points, 2 steps) to 32 min (22 atoms, 30 k-points, 31 steps) on 16 vCPUs (Intel Xeon), summing to 40 min.", "r²SCAN+rVV10 single point with band energies, 4 runs (22 atoms, spin-polarised): from 55 s (18 k-points, bands at 12 k-points) to 3.6 min (64 k-points, bands at 82 k-points) on 16 vCPUs, summing to 10 min.", "r²SCAN+rVV10+SOC single point with band energies (22 atoms, 18 k-points, bands at 12 k-points): 8.9 min on 16 vCPUs (Intel Xeon).", "Together these used 19 vCPU-hours."]}}